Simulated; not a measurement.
{"molecule": "ClF3", "what": "The cross section and rate for the ionisation of chlorine trifluoride by electrons, with its polarisability, in the gas", "formula": "ClF3", "about": "Each species is calculated as one molecule in vacuum, in its lowest form found. Molecules are chosen to fill series, and some have never been made.", "series": ["The ions of MF3, in the gas", "The ions of ClFₙ, in the gas"], "method": {"structure": "The lowest form found of the neutral, a singlet, from starts that the learned potential OrbMol-v2 proposed. It was relaxed in ωB97X-D3(BJ), in PySCF.", "cross_section": "The binary-encounter-Bethe (BEB) model of Kim and Rudd (Phys. Rev. A 50, 3954), a formula with no fitted constant, on the binding and kinetic energies of Hartree–Fock orbitals from PySCF 2.15.1. Those are in def2-TZVP. The level with the largest share (95%) of the orbital that ωB97X-D3(BJ)'s ion lacks is moved to ωB97M-V's vertical ionisation energy, as is any that lies above that, and the others keep Hartree–Fock's energies, which are often too deep. The rates depend strongly on those levels, so they're rougher than the peak. It's the total over all the ions that a collision gives, but leaves out excitation followed by autoionisation. Orbitals of like energies are listed together. Atoms beyond Ne have that basis uncontracted, and SBKJC core potentials, after Huo and Kim (Chem. Phys. Lett. 319, 576). Ionisation from those cores is left out.", "on_G₀W₀'s_levels": "The same sum, on ωB97X-D3(BJ)'s orbitals in that basis, with their binding energies from PySCF's G₀W₀ (density-fitted, by analytic continuation), and with no level moved. Each estimates a band of the photoelectron spectrum, without spin–orbit coupling, though beyond about 20 eV a real band often breaks up into satellites. Levels that DFT puts deeper than 40 eV only keep DFT's energies, and are marked so. A level's make-up is Löwdin's, in the free atoms' orbitals.", "dipole_and_polarisability": "ωB97M-V without its VV10 term, in PySCF, with all electrons in x2c-TZVPPall and diffuse functions. The polarisability is the electronic part alone, from the dipole in small static fields."}, "checks_against_measurements": ["On 13 measured peak cross sections of main-group molecules (etchants, CO2 and halides of Si, Ga, Ge and Sn), BEB on Hartree–Fock's levels is off by a mean of 1.54 Å² (20.6%), and it misses the limits that were set beforehand (20% in values, 50% in their differences, and 85% of those with the right sign). Its mean signed error is -9.8%, and its largest is 3.71 Å². Its differences between related molecules are 38% off, and 10 of the 11 that are clearly not zero have the right sign. On those 13, BEB on G₀W₀'s levels is off by 22.7%, and misses the limits too. On 7 more (alcohols, oxides of nitrogen and C2H2), which are too few to judge, the two are off by 12.5% and 20.6%, or 16.1% and 19.5% with a rough value for SiMe4.", "The rates, and the cross sections away from the peak, aren't checked.", "On 240 measured photoelectron bands up to 20 eV, of 50 small closed-shell molecules with no metal (matched in order), G₀W₀ is off by a mean of 0.24 eV (1.6%) and at most 1.0 eV, which passes the limit of 3% that was set beforehand. On 58 measured first bands of closed shells, many with heavy atoms, G₀W₀ is off by a mean of 0.15 eV (1.3%) and at most 0.5 eV, which passes the limit of 3% that was set beforehand. Radicals' aren't checked.", "On 16 measured polarisabilities (of hydrides, halides, three metallocenes and OsO4), ωB97M-V is off by a mean of 0.31 Å³ (3.6%), which passes the limit of 6% that was set beforehand, as do its trends. It had no case like this one, so this counts as unchecked."], "vertical_ionisation_energy_eV": {"ωB97M-V": 12.8, "PBE0-D3(BJ)": 12.62, "r²SCAN-D4": 12.21, "B2GP-PLYP-D3(BJ)": 13.21, "CCSD(T)": 12.82}, "Hartree–Fock_orbitals_[binding_eV,kinetic_eV,electrons]": [[14.4, 59.6, 2, "moved to the ionisation energy"], [15.1, 77.7, 2], [17.6, 88.8, 4], [18.3, 83.9, 2], [19.0, 78.3, 2], [20.3, 79.4, 2], [22.2, 64.2, 4], [22.8, 69.9, 2], [32.1, 49.2, 2], [43.5, 101.4, 4], [47.2, 89.1, 2], [716.9, 1013.5, 6]], "BEB_cross_section_Å²": {"15 eV": 0.111, "20 eV": 0.623, "30 eV": 2.24, "50 eV": 4.24, "70 eV": 5.14, "100 eV": 5.59, "200 eV": 5.17, "500 eV": 3.43, "1000 eV": 2.19}, "its_peak": {"eV": 116, "Å²": 5.62}, "BEB_rate_coefficient_for_Maxwellian_electrons_m³_per_s": {"kT = 2 eV": {"value": 1.8e-17, "with_the_methods'_highest_and_lowest_ionisation_energies": [1.5e-17, 2.3e-17]}, "kT = 3 eV": {"value": 2.5e-16, "with_the_methods'_highest_and_lowest_ionisation_energies": [2.2e-16, 2.9e-16]}, "kT = 5 eV": {"value": 2.7e-15, "with_the_methods'_highest_and_lowest_ionisation_energies": [2.5e-15, 2.9e-15]}, "kT = 10 eV": {"value": 2.2e-14, "with_the_methods'_highest_and_lowest_ionisation_energies": [2.1e-14, 2.3e-14]}}, "on_G₀W₀'s_levels": {"G₀W₀_levels_[binding_eV,kinetic_eV,electrons,make-up]": [[12.9, 68.0, 2, "52% F 2p, 47% Cl 3p"], [14.1, 84.1, 2, "81% F 2p"], [15.0, 93.4, 2, "100% F 2p"], [15.6, 85.0, 4, "98% F 2p"], [16.4, 81.4, 2, "87% F 2p"], [17.7, 81.3, 2, "96% F 2p"], [19.3, 55.7, 2, "59% F 2p, 40% Cl 3p"], [20.4, 65.5, 4, "61% F 2p, 28% Cl 3p"], [28.1, 56.4, 2, "54% Cl 3s, 28% F 2s"], [37.3, 101.2, 4, "88% F 2s"], [40.6, 82.9, 2, "71% F 2s"], [674.9, 1012.9, 6, "100% F 1s", "DFT's"]], "BEB_cross_section_Å²": {"15 eV": 0.123, "20 eV": 0.988, "30 eV": 3.0, "50 eV": 5.26, "70 eV": 6.21, "100 eV": 6.63, "200 eV": 6.03, "500 eV": 3.95, "1000 eV": 2.5}, "its_peak": {"eV": 109, "Å²": 6.65}, "BEB_rate_coefficient_for_Maxwellian_electrons_m³_per_s": {"kT = 2 eV": 2.4e-17, "kT = 3 eV": 3.6e-16, "kT = 5 eV": 3.8e-15, "kT = 10 eV": 2.9e-14}, "agreement": "Its first level, at 12.90 eV, is 1% above ωB97M-V's vertical ionisation energy. Its peak is 18% above that on Hartree–Fock's levels, and its rate at kT = 3 eV is 44% above theirs."}, "in_ωB97M-V": {"dipole_moment_D": 0.64, "mean_polarisability_Å³": 4.06}, "atoms_in_ωB97X-D3(BJ)_Å": "Cl 0.000 0.000 0.000; F 0.360 1.074 1.256; F -1.529 0.428 0.175; F -0.516 -1.028 -1.240", "run_times": ["ωB97X-D3(BJ) relaxations of a neutral species, with its vibrations, and its single points in four functionals and with spin–orbit coupling, and its ions at that structure, its Hartree–Fock orbitals and its dipole in small fields, in PySCF (4 atoms): 109 s on 4 vCPUs (AMD EPYC).", "ωB97X-D3(BJ) single points of a neutral and its cation, with the neutral's Hartree–Fock orbitals and G0W0 levels, in PySCF (4 atoms): 24 s on 4 vCPUs (AMD EPYC)."]}